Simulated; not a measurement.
{"formula": "YAgSn2Se4", "space_group": "P2/m", "property": "Seebeck coefficient against doping and temperature", "of": {"carriers": "electrons"}, "method": {"name": "Boltzmann equation at a constant relaxation time, on r²SCAN's bands with spin–orbit coupling and without rVV10", "program": "The DFT code and BoltzTraP2 26.3.1", "known_error": "In our tests on 18 doped crystals with gaps under 1 eV in r²SCAN, it missed 76 measured coefficients by 24 μV/K in the median, and nine in ten by under 100."}, "notes": ["Each mass is that of one parabolic band with as many electrons and the same conductivity or Seebeck coefficient. Those are of the electrons alone, and count the undoped crystal's own among them.", "While one sign of carrier conducts, the coefficient depends on how the relaxation time changes with energy, and not on its length. The second set of values has scattering in proportion to the density of states, which in doped crystals missed measurements by more, nearly always falling short, and sometimes had the wrong sign.", "The highest power factor is sought among the dopings of 10¹⁷ to 10²¹ per cm³ that give the coefficient the carriers' own sign, and leave the Fermi level within 0.5 eV of the gap.", "Doping only moves the Fermi level in the static crystal's bands, which is crude at 10²¹ per cm³. Phonon drag and polarons are left out, and whether the crystal can be so doped or so heated isn't calculated.", "The remaining notes are on the crystal's structure and ground state.", "r²SCAN+rVV10 puts Cu's and Ag's filled d levels too high, so such a compound's gap is typically 0.6 to 1.1 eV too narrow, and can close."], "caution": "Some of these results are doubtful; see the notes after them.", "structure": {"cell": {"a": 7.089, "b": 4.146, "c": 7.337, "beta": 109.34}, "sites": [["Ag", "1a", 0, 0, 0], ["Y", "1e", 0.5, 0.5, 0], ["Sn", "1f", 0, 0.5, 0.5], ["Sn", "1g", 0.5, 0, 0.5], ["Se", "2m", 0.259, 0, 0.7625], ["Se", "2n", 0.2474, 0.5, 0.2353]], "relaxed_in": "r²SCAN+rVV10", "starting_structure": "a calculated one from the Alexandria database"}, "values": {"net_doping_per_cm3": [1e+18, 1e+19, 1e+20, 1e+21], "seebeck_coefficient_microvolt_per_K": {"300 K": [-492, -308, -168, -54], "600 K": [-584, -446, -260, -99], "900 K": [16, -369, -313, -139]}, "seebeck_coefficient_with_scattering_by_density_of_states_microvolt_per_K": {"300 K": [-338, -155, -43, -49], "600 K": [-465, -309, -145, -64], "900 K": [19, -284, -215, -82]}, "seebeck_coefficient_by_axis_microvolt_per_K": {"best conducting": {"300 K": [-511, -326, -180, -48], "600 K": [-620, -451, -261, -83], "900 K": [-207, -428, -301, -113]}, "second": {"300 K": [-444, -260, -121, -94], "600 K": [-480, -424, -252, -163], "900 K": [300, -229, -353, -208]}, "third": {"300 K": [-436, -250, -114, -97], "600 K": [-344, -434, -270, -180], "900 K": [340, -99, -381, -238]}}, "conductivity_over_relaxation_time_1e18_per_ohm_m_s": {"300 K": [0.072, 0.69, 5.7, 42], "600 K": [0.055, 0.51, 4.8, 40], "900 K": [0.34, 0.54, 4.3, 38]}, "conductivity_over_relaxation_time_by_axis_1e18_per_ohm_m_s": {"best conducting": {"300 K": [0.16, 1.5, 14, 110], "600 K": [0.13, 1.2, 12, 98], "900 K": [0.59, 1.2, 10, 85]}, "second": {"300 K": [0.047, 0.43, 2.8, 13], "600 K": [0.026, 0.23, 2.0, 18], "900 K": [0.31, 0.3, 2.0, 21]}, "third": {"300 K": [0.013, 0.12, 0.66, 4.0], "600 K": [0.0081, 0.063, 0.54, 5.4], "900 K": [0.13, 0.11, 0.62, 7.1]}}, "undoped_seebeck_coefficient_microvolt_per_K": {"300 K": 77, "600 K": 112, "900 K": 92}, "undoped_seebeck_coefficient_with_scattering_by_density_of_states_microvolt_per_K": {"300 K": -368, "600 K": 9, "900 K": 83}, "undoped_seebeck_coefficient_by_axis_microvolt_per_K": {"best conducting": {"300 K": -421, "600 K": -204, "900 K": -139}, "second": {"300 K": 620, "600 K": 495, "900 K": 352}, "third": {"300 K": 622, "600 K": 506, "900 K": 379}}, "undoped_conductivity_over_relaxation_time_1e18_per_ohm_m_s": {"300 K": 9.8e-06, "600 K": 0.021, "900 K": 0.35}, "undoped_conductivity_over_relaxation_time_by_axis_1e18_per_ohm_m_s": {"best conducting": {"300 K": 1.5e-05, "600 K": 0.034, "900 K": 0.56}, "second": {"300 K": 9e-06, "600 K": 0.019, "900 K": 0.34}, "third": {"300 K": 5e-06, "600 K": 0.0086, "900 K": 0.15}}, "undoped_carriers_of_each_sign_per_cm3": {"300 K": 65000000000000.0, "600 K": 1.7e+17, "900 K": 3.3e+18}, "fermi_level_above_the_conduction_band_bottom_eV": {"300 K": [-0.06, 0.0, 0.08, 0.22], "600 K": [-0.22, -0.1, 0.02, 0.21], "900 K": [-0.31, -0.22, -0.05, 0.19]}, "conductivity_mass_in_electron_masses": {"300 K": [0.39, 0.41, 0.49, 0.67], "600 K": [0.55, 0.55, 0.58, 0.7], "900 K": [0.64, 0.64, 0.66, 0.75]}, "seebeck_mass_in_electron_masses": {"300 K": [0.99, 1.1, 1.6, 1.8], "600 K": [1.6, 1.6, 1.7, 1.8], "900 K": [1.7, 1.7, 1.8, 1.8]}, "highest_power_factor_over_relaxation_time_1e10_W_per_m_K2_s": {"300 K": 19, "600 K": 45, "900 K": 73}, "doping_at_that_power_factor_per_cm3": {"300 K": 3e+20, "600 K": 5e+20, "900 K": 8e+20}, "seebeck_coefficient_at_that_power_factor_microvolt_per_K": {"300 K": -116, "600 K": -150, "900 K": -154}, "gap_of_these_bands_eV": 0.64}, "ground_state": {"method": "r²SCAN+rVV10", "program": "dft", "energy_above_hull_meV_per_atom": 87, "magnetic_order": "none"}, "notes_on_the_results": {"notes": ["The undoped crystal's own electrons and holes change the coefficient by 10 μV/K or more up to 10¹⁸ per cm³ at 600 K and up to 10¹⁹ at 900 K, and the second set's often at heavier doping and lower temperature too. Those values, of which some even have their sign reversed, hang on the gap, and on giving electrons and holes the same relaxation time. r²SCAN usually makes a gap too narrow. HSE06 gives these bands a gap of 0.90 eV.", "The bands have a gap of 0.64 eV, against a gap of 0.67 eV without spin–orbit coupling.", "Within 0.3 eV of their bottom, the conduction bands have minima at the zone-boundary point k = (0, 0, 0.5) (one valley), at the zone-boundary point k = (0.5, 0, 0) (one valley, 0.03 eV higher), at Γ (one valley, 0.10 eV higher), at a point near k = (0.32, 0.28, −0.32) (4 valleys, 0.18 eV higher) and further off at other points. Here k is in the reciprocal axes of the conventional cell. Valleys with a barrier of under 15 meV between them count as one. Where two bands cross, the interpolation can make the crossing look like a valley.", "The sums count the calculated bands' states within 1.2 eV of the band edges, with BoltzTraP2's limit on the Fermi function's argument (fd._FD_XMAX) set to 60. For the second set, our script finds the mean squared velocity at each energy in bins of 0.005 meV, on up to eight randomly shifted k-meshes.", "BoltzTraP2 interpolated the bands from 668 k-points that symmetry leaves distinct, and misses further points near the edges by about 2 meV. As a check, the sums were repeated with those further points in the interpolation, with other random shifts. That changes the given tables of Seebeck coefficients and conductivities by 1% or less, with a coefficient's size taken as at least 86 μV/K and at most 500.", "The undoped values hang on the gap, and the coefficient above all on the assumption that electrons and holes have the same relaxation time. At 300 K the two sets disagree even in its sign, so the bands alone don't settle it. At 300 K they hold only for a perfect crystal, since a real one's defects can outnumber so few carriers.", "The values without an axis are for grains of all orientations side by side. In so low a symmetry the axes are the conductivity's principal ones, which are found anew at each doping and temperature. It can conduct under 5% as well along the third as it does at best, so the coefficient there is of little use, and a few carriers of the other sign can set it."]}, "run_times": {"this_property": ["r²SCAN single point, 2 runs (8 atoms): 7 s (48 k-points) and 15 s (200 k-points) on 4 vCPUs (AMD EPYC).", "r²SCAN single point with band energies (8 atoms, 120 k-points, bands at 193 k-points): 10 s on 16 vCPUs (AMD EPYC).", "r²SCAN single point with band energies (8 atoms, 120 k-points, bands at 27 k-points): 14 s on 4 vCPUs (AMD EPYC).", "r²SCAN+SOC single point with band energies, 5 runs (8 atoms, 96 k-points): from 26 s (bands at 63 k-points) to 82 s (bands at 267 k-points) on 16 vCPUs (Intel Xeon), summing to 3.8 min.", "BoltzTraP2, band interpolation and Boltzmann transport, 2 runs (8 atoms, 7 bands): 54 s (708 irreducible k-points) and 56 s (668 irreducible k-points) on 4 vCPUs (AMD EPYC).", "BoltzTraP2, band interpolation and search for valleys (8 atoms, 7 bands, 668 irreducible k-points): 31 s on 4 vCPUs (Intel Xeon).", "Together these used 74 vCPU-minutes."]}}